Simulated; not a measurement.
{"formula": "MgV4O10", "space_group": "P-1", "property": "a calculation that gave no result", "of": {"calculation": "magnetocrystalline anisotropy", "settings": {"functional": "r2SCAN", "self-consistent": false}}, "method": {"name": "magnetocrystalline anisotropy, for the crystal as relaxed in r²SCAN+U (U = 1 eV on V)", "program": "dft"}, "notes": ["The remaining notes are on the crystal's structure and ground state.", "r²SCAN+U can choose the wrong magnetic order, or give one to a crystal that really has none.", "A U can give moments to a compound with one d electron that really has none, as it does the metal SrVO₃, and VO₂, whose ions really pair."], "caution": "The crystal's structure or ground state is in some doubt; see the notes after the results.", "structure": {"cell": {"a": 4.971, "b": 6.514, "c": 6.553, "alpha": 79.54, "beta": 91.04, "gamma": 89.53}, "sites": [["Mg", "1a", 0, 0, 0], ["V", "2i", 0.422, 0.6943, 0.8363], ["V", "2i", 0.4422, 0.1993, 0.7034], ["O", "2i", 0.1085, 0.743, 0.8721], ["O", "2i", 0.1184, 0.161, 0.7216], ["O", "2i", 0.3962, 0.0352, 0.1776], ["O", "2i", 0.471, 0.7198, 0.5456], ["O", "2i", 0.4904, 0.3952, 0.8625]], "relaxed_in": "r²SCAN+U (U = 1 eV on V)", "starting_structure": "a calculated one from the Materials Project"}, "ground_state": {"method": "r²SCAN+U", "program": "dft", "energy_above_hull_meV_per_atom": 74, "magnetic_order": "ferromagnetic", "kind_of_order_is_decided_in_this_method": false}, "notes_on_the_results": {"notes": ["The anisotropy is not settled, since second variation couldn't be solved, and self-consistent runs alone aren't made for an order of so low a symmetry. The finest k-mesh has 48 points, with a smearing of 0.05 eV.", "The remaining notes are on the crystal's structure and ground state.", "Another structure of this formula, one from the Materials Project in space group P-1 too but with its atoms arranged differently, lies 54 meV per atom below the crystal.", "The magnetic order is undecided, since the lowest states are too close to rank with confidence.", "The gap depends on the order: in r²SCAN+U and on the same k-points, another state, with opposed spins and no net moment, has a gap that is 0.17 eV wider."]}, "run_times": {"this_calculation": ["r²SCAN single point with force-theorem magnetic anisotropy, stopped by an error (15 atoms, 48 k-points, spin-polarised): 23 s on 16 vCPUs (AMD EPYC).", "r²SCAN single point (15 atoms, 48 k-points, spin-polarised): 40 s on 4 vCPUs (AMD EPYC).", "pymatgen, Ewald sums of magnetic dipoles: 1 s on 4 vCPUs (AMD EPYC).", "Together these used 8.9 vCPU-minutes."]}}